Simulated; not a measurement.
{"formula": "K2Np2PuS6", "space_group": "C2/m", "property": "relaxed structure and formation energy", "method": {"name": "r²SCAN+rVV10", "program": "dft", "known_error": "On compounds of Pa to Cm in our tests, with or without rVV10, it missed over 50 measured formation enthalpies by 0.07 to 0.08 eV per atom and 147 volumes by 2.2% on average."}, "notes": ["A learned potential took the relaxation's first steps, and DFT finished it. No distortion of lower symmetry was looked for, except any that an order of spins or orbitals brings, so the crystal may be unstable against one.", "The values with spin–orbit coupling rest on a further run, with no atom moved and the spins started along c. All the others leave it out. With Pa to Cm we haven't tested the coupling's effect on the formation energy against measurement, and it can differ much between functionals and between programs.", "The hull is built from a list of measured and predicted phases of these elements, in the same method. Most of those were relaxed by a learned potential and then loosely by DFT, which in a few left the potential's cell as it was.", "In our tests the cohesive energies of Th to Cm missed by up to 1 eV per atom.", "The density takes Pu's mass number as 244.", "A label such as S1 counts that element's sites, in the structure's order.", "The formation energy is relative to bcc K, α-Np, distorted δ-Pu (not its usual form, antiferromagnetic in r²SCAN+rVV10, unlike the real metal) and orthorhombic S₈.", "Our list of phases has no other structure of this formula, so none was compared.", "A partly filled 5f shell has several states in r²SCAN, and a calculation can end in one that is up to 0.1 eV per atom above the lowest, with another gap and another ranking of the magnetic orders.", "The moments on neptunium and plutonium are the spins alone, without the orbital moment, which opposes the spin and is usually as large or larger. The real moments on neptunium and plutonium, and their order, may be quite different, or they may vanish. With five 5f electrons plutonium's real moment is about 1 μB at most, and with six it is zero, so a larger spin here doesn't mean a larger real moment.", "Neptunium and plutonium have no stable isotopes, so this crystal is radioactive.", "r²SCAN+rVV10 can give a metal moments that are too large, or that the real one lacks, and can choose the wrong order."], "caution": "Some of these results are doubtful; see the notes after them.", "structure": {"cell": {"a": 7.046, "b": 12.242, "c": 7.7, "beta": 107.82}, "sites": [["K", "4g", 0, 0.1673, 0], ["Np", "4h", 0, 0.3347, 0.5], ["Pu", "2c", 0, 0, 0.5], ["S", "4i", 0.2609, 0, 0.3008], ["S", "8j", 0.2299, 0.1674, 0.6989]], "relaxed_in": "r²SCAN+rVV10", "before_relaxation": {"source": "a calculated one from the Alexandria database", "space_group": "C2/m", "cell": {"a": 6.997, "b": 12.14, "c": 7.82, "beta": 107.2}, "sites": [["K", "4g", 0, 0.1661, 0], ["Np", "4h", 0, 0.3343, 0.5], ["Pu", "2c", 0, 0, 0.5], ["S", "4i", 0.2716, 0, 0.3069], ["S", "8j", 0.2308, 0.1702, 0.692]]}}, "values": {"formation_energy_eV_per_atom": -1.921, "energy_above_hull_meV_per_atom": 32, "cohesive_energy_eV_per_atom": 5.0, "band_gap_eV": 0.0, "states_at_fermi_level_per_eV_per_atom": 0.24, "unenhanced_sommerfeld_coefficient_mJ_per_K2_per_mol_of_atoms": 0.56, "density_g_per_cm3": 5.19, "volume_Å3_per_atom": 28.74, "magnetic_order": "ferromagnetic", "kind_of_order_is_decided_in_this_method": false, "net_moment_μB_per_formula_unit": 12.0, "formation_energy_with_spin_orbit_eV_per_atom": -1.892, "band_gap_with_spin_orbit_eV": 0.0, "states_at_fermi_level_with_spin_orbit_per_eV_per_atom": 0.62, "dimensions_of_bonding": 3, "is_polar": false, "nearest_neighbours_Å": {"Pu–S": 2.73, "Np–S": 2.77, "K–S": 3.21}, "neighbours": {"K": "6 S (4 at 3.21 and 2 at 3.22 Å) [KS₆ octahedron, angles 78 to 103°]", "Np": "6 S (2 at 2.77 and 4 at 2.78 Å) [NpS₆ octahedron, angles 84 to 96°]", "Pu": "6 S (2 at 2.73 and 4 at 2.77 Å) [PuS₆ octahedron, angles 84 to 96°]", "S1": "1 Pu at 2.73 Å, 2 Np at 2.78 Å and 2 K at 3.21 Å", "S2": "2 Np at 2.77 and 2.78 Å, 1 Pu at 2.77 Å and 2 K at 3.21 and 3.22 Å"}, "lowest_mixture_of_other_formulas": [{"formula": "Np3S5", "space_group": "Pnma", "share_of_atoms": 0.364, "formation_energy_eV_per_atom": -2.07, "structure_is_from": "the Materials Project"}, {"formula": "KPuS2", "space_group": "R-3m", "share_of_atoms": 0.364, "formation_energy_eV_per_atom": -1.972, "structure_is_by_analogy": true}, {"formula": "K2NpS3", "space_group": "C2/m", "share_of_atoms": 0.273, "formation_energy_eV_per_atom": -1.769, "structure_is_from": "Alexandria"}], "energy_above_that_mixture_meV_per_atom": 32}, "notes_on_the_results": {"notes": ["The states at the Fermi level are averaged over about 0.1 eV. Its bands overlap so little that this average may be what gives it most of them, so they and the Sommerfeld coefficient are only rough.", "Through its 6 S, Np shares edges with 3 Np and 3 Pu. Through its 6 S, Pu shares edges with 6 Np. That count leaves out K.", "The magnetic order is undecided, since the lowest states are too close to rank with confidence.", "It has no gap, as the valence and conduction bands overlap, by at least 0.08 eV. r²SCAN puts the filled 5f levels of neptunium and plutonium too high and the empty ones too low, which can close a gap, and then makes its magnetic order unreliable.", "With spin–orbit coupling it has no gap, as the valence and conduction bands, of both spins together, overlap by at least 0.09 eV. Without it there is none, as they overlap by at least 0.08 eV. The two overlaps come from different k-points, so a change in them needn't all be the coupling's. Spin–orbit coupling's change in the states at the Fermi level is so large that it may come from a sharp peak in the density of states, and is then unreliable."]}, "run_times": {"relaxation_and_ground_state": ["The learned potential PET-OMat, first guess at the structure, which DFT may not use (11 atoms): 8 s on 4 vCPUs (AMD EPYC).", "r²SCAN+rVV10 single point (11 atoms, 30 k-points, spin-polarised): 2.4 min on 4 vCPUs (Intel Xeon).", "r²SCAN+rVV10 single point, 21 runs (spin-polarised): from 99 s (22 atoms, 90 k-points, light settings) to 39 min (22 atoms, 64 k-points) on 16 vCPUs, summing to 3.3 h.", "r²SCAN+rVV10 single point (44 atoms, 48 k-points, spin-polarised, light settings): 1.8 h on 32 vCPUs (Intel Xeon).", "r²SCAN+rVV10 relaxation, 4 runs (spin-polarised): from 5.9 min (11 atoms, 294 k-points, 7 steps) to 23 min (22 atoms, 30 k-points, 6 steps) on 16 vCPUs, summing to 49 min.", "r²SCAN+rVV10 relaxation (22 atoms, 64 k-points, spin-polarised, 5 steps): 40 min on 32 vCPUs (Intel Xeon).", "r²SCAN+rVV10 single point, with its SCF unconverged (44 atoms, 48 k-points, spin-polarised, light settings): 33 min on 16 vCPUs (Intel Xeon).", "r²SCAN+rVV10 single point with band energies, 4 runs (11 atoms, 294 k-points, spin-polarised): from 2.1 min (bands at 27 k-points) to 7.9 min (bands at 227 k-points) on 16 vCPUs, summing to 20 min.", "r²SCAN+rVV10 single point with density of states (11 atoms, 4×4×4 k-mesh, 8×8×8 k-mesh for the density of states, spin-polarised): 83 s on 16 vCPUs (Intel Xeon).", "r²SCAN+rVV10+SOC single point with density of states (11 atoms, 4×4×4 k-mesh, 8×8×8 k-mesh for the density of states): 9.5 min on 16 vCPUs (Intel Xeon).", "r²SCAN+rVV10+SOC single point with band energies (11 atoms, 4×4×4 k-mesh, bands at 19 k-points): 6.8 min on 16 vCPUs (Intel Xeon).", "Together these used 165 vCPU-hours."]}}